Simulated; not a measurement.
{"fragment": "CH3CCHCCH3", "formula": "C5H7", "face": "RhAl(110)", "about": "Part of a network of reactions for the thermal atomic layer deposition of RhAl on itself. The slab was cut from the crystal at rev-vdW-DF2's lattice (a = 2.990 Å), and is 6.4 Å thick, with its lowest 50% of atoms held and Al and Rh outermost. In rev-vdW-DF2 it had the lowest surface energy of 8 endings of 5 low-index faces that aren't polar, each in its smallest cell, at chemical potentials midway between those of the film's equilibria with its two neighbouring solids. In rev-vdW-DF2's tests of this slab with Cl, CO and an adatom, a finer k-mesh than the energies' moved an energy of adsorption by up to 0.04 eV (2.3%), a wider cell (where the site was the same) by 0.009 eV (0.5%), and more held layers by 0.06 eV (3.7%), where the percentages are of those energies' mean size.", "method": "Plane-wave PAW DFT. rev-vdW-DF2 made the structures and vibrations, from starts that learned potentials proposed, and r²SCAN+rVV10, optB88-vdW and RPBE are single points on those structures. optB88-vdW is close kin to rev-vdW-DF2, so their agreement shows little, and RPBE has no dispersion, so it binds large fragments too weakly. A star marks what is adsorbed. Each fragment is alone in its cell on a clean face, where a film that grows is crowded and rough. Energies are electronic, with no zero-point energy unless they say so. The slab is Al32Rh32, with its lowest 32 atoms held, in a cell of 1.01 nm² by 22.5 Å, with a dipole correction. Its k-mesh is 2×2 shifted for structures and 3×3 for energies, which are extrapolated from a Gaussian smearing of 0.2 eV. Each energy had a search for lower electronic states. rev-vdW-DF2's also tested for a magnet, and the other methods have spin only where it found one. Free molecules and solids were relaxed in rev-vdW-DF2 too, in cells and meshes of their own, and each method has one cutoff for them and the slab. Atoms count as bonded within 1.22 times the sum of their covalent radii plus 0.1 Å, and hollows of different stacking aren't told apart. Wavenumbers are with the slab held still, so by the reduced mass the stretch of a bond to one of its atoms is too low, by up to about half where that atom is much the lighter.", "search": "The learned potential PET-MAD relaxed 112 starts, which were made by docking it at random sites. It then tried 96 changes to the lowest. Another learned potential relaxed 144 more starts. DFT relaxed 5 of the proposed structures.", "known_errors": ["Against 9 binding energies of H, O and small molecules on Ru, Rh and Ir, derived from measurements, the mean absolute error was 0.33 eV (29% of the mean size) in rev-vdW-DF2, 0.49 (43%) in r²SCAN+rVV10, 0.33 (29%) in optB88-vdW and 0.29 (25%) in RPBE. In rev-vdW-DF2, all of them were too strong. RPBE's error is mostly that of NH₃ and two alkanes, which it binds too weakly or not at all. In rev-vdW-DF2, 7 differences between them of over 0.2 eV (0.61 on average) were 25% off, and 100% had the right sign. So rev-vdW-DF2 missed our pass mark (0.2 eV and 25%, with differences under 50% off and 85% right in sign). Trends between faces are barely tested. No measured case had a halogen, a precursor or a large ligand, or was on Mo or a compound.", "A random 75 early fragments were searched again, about three times as hard and from another seed. In rev-vdW-DF2 that found a state over 0.1 eV lower (3% of a mean formation energy) in 6 of them, by at most 0.8 eV. The larger ones among them had had about 50 to 65 starts on PET-MAD, where later ones have 112."], "first_starts_that_became_something_else_on_PET-MAD": {"cyclo[C(CH3)C(CH3)CH]*": 8, "CH3CCCCH3* + H*": 3}, "formation_energy_eV": {"reaction": "5 CH4(g) → CH3CCHCCH3* + 6.5 H2(g)", "rev-vdW-DF2": 4.71, "r²SCAN+rVV10": 5.22, "optB88-vdW": 4.7, "RPBE": 6.26, "range": "1.56 eV, 30% of their mean size (0.52 eV without RPBE)", "signs": "agree"}, "in_rev-vdW-DF2": {"bonded": "C to 1 Rh (×2)", "bonds_to_the_slab_Å": {"C5–Rh(s)": [2.02], "C8–Rh(s)": [2.02]}, "own_bonds_Å": {"C1–C5": 1.5, "C5–C6": 1.4, "C6–C8": 1.4, "C8–C9": 1.5}, "bader_charge_e": -0.31, "bader_charges_e": {"C1": 0.01, "C5": -0.17, "C6": -0.05, "C8": -0.17, "C9": 0.01}, "work_function_eV": {"clean": 5.05, "with_it": 4.44}, "d_band_centre_of_the_bonded_atoms_when_clean_eV": -1.61, "largest_move_of_a_slab_atom_Å": 0.16, "wavenumbers_cm-1": "41 54 88 99 126 183 261 263 379 420 432 540 573 818 938 953 966 986 1038 1100 1241 1270 1331 1334 1396 1399 1409 1415 1440 2893 2897 2931 2948 2949 2985 2987", "poses_and_their_eV_above_it_on_the_structures_mesh": [["C to 1 Rh (×2)", 0.0], ["H to 1 Rh (×2); C to 1 Al and 1 Rh (×2); C to 1 Rh", 0.12], ["C to 1 Al and 1 Rh; C to 1 Rh (×2)", 0.31], ["C to 1 Al and 1 Rh (×2); C to 1 Al", 0.35]], "structure_Å": "C1 0.00 0.00 2.91; H2 -1.03 -0.26 2.61; H3 0.56 -0.95 2.86; H4 0.01 0.34 3.96; C5 0.63 1.00 1.98; C6 1.35 2.03 2.61; H7 1.35 2.03 3.71; C8 2.08 3.05 1.98; C9 2.81 3.98 2.91; H10 2.50 3.86 3.96; H11 2.72 5.04 2.61; H12 3.90 3.77 2.86; Rh(s) 0.47 0.85 -0.03; Rh(s) 2.17 3.26 -0.03"}, "run_times": ["a search for a fragment's poses with the learned potential PET-MAD (76 atoms): 1,088 s on 16 vCPUs (Intel Xeon).", "relaxations with a learned potential, and not DFT (76 atoms): 17 s on one shared H100.", "rev-vdW-DF2 relaxation of a slab, 6 runs (64 to 76 atoms): 21 to 152 s each on 16 vCPUs (AMD EPYC, Intel Xeon).", "rev-vdW-DF2 single point on a slab, with a search for lower electronic states, 3 runs (64 to 76 atoms): 12 to 206 s each on 16 vCPUs (AMD EPYC).", "r²SCAN+rVV10 single point on a slab, with a search for lower electronic states, 2 runs (64 to 76 atoms): 55 to 71 s each on 16 vCPUs (AMD EPYC).", "optB88-vdW single point on a slab, with a search for lower electronic states, 2 runs (64 to 76 atoms): 19 to 28 s each on 16 vCPUs (AMD EPYC).", "RPBE single point on a slab, with a search for lower electronic states, 2 runs (64 to 76 atoms): 16 to 23 s each on 16 vCPUs (AMD EPYC).", "rev-vdW-DF2 force constants of an adsorbate by finite differences in the DFT code, 2 runs (76 atoms): 281 to 749 s each on 16 vCPUs (AMD EPYC, Intel Xeon)."]}